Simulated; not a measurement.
{"formula": "Mn3Fe2", "space_group": "R-3m", "property": "magnetocrystalline anisotropy and orbital moments", "method": {"name": "r²SCAN with spin–orbit coupling, in the projected form, by second variation, summed by tetrahedra", "program": "dft", "known_error": "On 20 ferromagnetic metals in our tests, given their measured structures and orders, it had the measured easy direction for 16 and the anisotropy constant within a factor of two for 10, but another order can reverse its sign. r²SCAN has no unique form for spins that can tilt. On 60 random magnets with small cells, in the DFT code but with smearing, older PAW data and coarser k-meshes, the spin–orbit part in its multicollinear form, which we trust less, differed from the projected form's by a median of 21%, and had the other sign for 6. In the projected form, second variation came within 10% of self-consistent runs for 56 of the 58 of those that had both."}, "notes": ["The anisotropy is for 0 K, and includes the dipolar energy. We haven't tested the orbital moments against measurements.", "The remaining notes are on the crystal's structure and ground state.", "r²SCAN puts the magnetic metals Cr, Fe and Co too low in energy beside many of their compounds, so one that has been made can seem unstable, most of all where that element is among its competing phases.", "r²SCAN can give a metal moments that are too large, or that the real one lacks, and can choose the wrong order.", "r²SCAN's large moments on Mn made several metals' volumes over 5% too large in our tests."], "caution": "Some of these results are doubtful; see the notes after them.", "values": {"anisotropy_constant_MJ_per_m3": -2.99, "anisotropy_energy_meV_per_magnetic_atom": -0.25, "easy_plane_at_right_angles_to": "c", "direction_is_clear_of_the_k_point_error": true, "orbital_moments_μB": {"spins along c": {"Mn1": 0.003, "Mn2": 0.006, "Fe": 0.052}, "spins along a": {"Mn1": 0.001, "Mn2": 0.006, "Fe": 0.045}}}, "structure": {"cell": {"a": 2.695, "c": 32.23}, "sites": [["Mn", "3a", 0, 0, 0], ["Mn", "6c", 0, 0, 0.1997], ["Fe", "6c", 0, 0, 0.401]], "relaxed_in": "r²SCAN", "starting_structure": "a calculated one from the Alexandria database"}, "ground_state": {"method": "r²SCAN", "program": "dft", "energy_above_hull_meV_per_atom": 157, "magnetic_order": "antiferromagnetic", "kind_of_order_is_decided_in_this_method": false}, "notes_on_the_results": {"notes": ["In the calculated order, spins are opposed in all of the Mn2–Mn2 pairs at 2.64 Å and in none of the Fe–Mn1 pairs at 2.68 Å. An element's sites are numbered as they come in the structure. The real crystal's pattern can be another.", "Spin–orbit coupling is added to the collinear state by second variation. In r²SCAN the spin moments within atomic spheres are Mn1 ±3.59, Mn2 ±3.49, Fe ±3.03 μB. The magnetic atoms are taken to be those of Mn1, Mn2 and Fe.", "The spins lie in the plane at right angles to c. Along c they cost 0.253 meV per magnetic atom more, so K = −2.99 MJ/m³, to within about 0.02 from the k-points and how they are summed.", "In meV per magnetic atom, the energy along a less that along c is made of +0.009 from spin–orbit coupling in second variation with smearing, +0.001 from removing the smearing and −0.262 from the dipolar fields between the atoms (without a sample's shape). Half the change in each element's spin–orbit energy is Mn −0.060, Fe +0.068. That splits what two elements cause together equally between them, and would add up to the first part if second order were exact.", "Orbital moments are means over a site's atoms, projected on orthogonalised (Löwdin) atomic orbitals, in second variation, and positive where parallel to the atom's spin.", "The elements' parts nearly cancel, so second variation may be far off a self-consistent result.", "The dipolar part is summed over the spin density of the run without spin–orbit coupling. It leaves out each atom's field on itself, taking an atom to be all the points that lie nearest to it. With touching spheres as the atoms, it would be −0.263 meV per magnetic atom, in place of −0.262.", "In its projected form, r²SCAN sees the spin density only along the direction that is being tested, so a tilt of the spins away from that direction has no exchange field.", "The finest k-mesh has 2,888 points. The directions' energies are summed on it by tetrahedra, which have no smearing but converge more slowly with the k-mesh. The density, the spin and orbital moments and the elements' shares have a Gaussian smearing of 0.1 eV. The PAW data and the cutoff, of 561 eV, are the defaults of the DFT code.", "The remaining notes are on the crystal's structure and ground state.", "Another structure of this formula, one built by analogy with a form of Re₃Fe₂, in space group P4_132, lies 51 meV per atom below the crystal.", "The magnetic order is undecided, since the lowest states are too close to rank with confidence."]}, "run_times": {"this_property": ["r²SCAN single point (10 atoms, 361 k-points, spin-polarised): 13 s on 4 vCPUs (Intel Xeon).", "NumPy and SciPy, dipolar sum over the spin density: 3 s on 4 vCPUs (Intel Xeon).", "r²SCAN single point with force-theorem magnetic anisotropy, continued from the converged state, 2 runs (10 atoms, 361 k-points, spin-polarised): 38 s and 3.0 min (2,888-point k-mesh for the non-self-consistent bands) on 4 vCPUs (Intel Xeon).", "Together these used 16 vCPU-minutes."]}}